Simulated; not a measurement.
{"formula": "Ca2Ir3AlSi4", "space_group": "P-4m2", "property": "electric field gradients and quadrupole couplings", "method": {"name": "r²SCAN", "program": "dft", "known_error": "These runs use's own PAW data, which differ from the ground state's."}, "notes": ["The gradients are for atoms at rest. Vzz is the tensor's principal value of largest size. A coupling is the size of eQVzz/h, for the isotope's tabulated quadrupole moment Q (Stone, IAEA, INDC(NDS)-0833, 2021). A site's number counts its element's sites in the structure's order.", "Spin–orbit coupling is left out, which can move the gradients at and beside Ir. In our tests it moved some heavy elements' by next to nothing, and Bi's in Bi₂Se₃ by over half."], "caution": "Some of these results are doubtful; see the notes after them.", "values": {"sites": {"Ca": {"Vzz_1e21_V_per_m2": 1.62, "asymmetry": 0.07, "isotope": "43Ca", "quadrupole_coupling_size_MHz": 1.59, "highest_NQR_line_MHz": 0.341}, "Ir1": {"Vzz_1e21_V_per_m2": -7.96, "asymmetry": 0.0, "Vzz_axis": "along c", "isotope": "191Ir", "quadrupole_coupling_size_MHz": 157, "highest_NQR_line_MHz": 78.5}, "Ir2": {"Vzz_1e21_V_per_m2": -14.7, "asymmetry": 0.41, "Vzz_axis": "along c (towards a neighbouring Si)", "isotope": "191Ir", "quadrupole_coupling_size_MHz": 290, "highest_NQR_line_MHz": 149}, "Al": {"Vzz_1e21_V_per_m2": -0.43, "asymmetry": 0.0, "isotope": "27Al", "quadrupole_coupling_size_MHz": 1.52, "highest_NQR_line_MHz": 0.457}, "Si1": {"Vzz_1e21_V_per_m2": -2.13, "asymmetry": 0.0}, "Si2": {"Vzz_1e21_V_per_m2": -1.95, "asymmetry": 0.0}, "Si3": {"Vzz_1e21_V_per_m2": -0.86, "asymmetry": 0.21}}}, "structure": {"cell": {"a": 4.032, "c": 10.437}, "sites": [["Ca", "2g", 0, 0.5, 0.2537], ["Ir", "1a", 0, 0, 0], ["Ir", "2g", 0, 0.5, 0.6248], ["Al", "1b", 0.5, 0.5, 0], ["Si", "1c", 0.5, 0.5, 0.5], ["Si", "1d", 0, 0, 0.5], ["Si", "2g", 0, 0.5, 0.8575]], "relaxed_in": "r²SCAN", "starting_structure": "a calculated one from the Alexandria database"}, "ground_state": {"method": "r²SCAN", "program": "dft", "energy_above_hull_meV_per_atom": 79, "magnetic_order": "none"}, "notes_on_the_results": {"notes": ["By Löwdin's projections in the DFT code, Ir1's d orbitals hold 8.13 electrons, and dxy + dx²−y² − (dxz + dyz)/2 − dz² is 0.00, with z along the axis of Vzz; Ir2's d orbitals hold 8.19 electrons, and dxy + dx²−y² − (dxz + dyz)/2 − dz² is +0.03, with z along the axis of Vzz. These counts move charge from anions to cations, so they compare only between sites with like neighbours, and to about 0.03 electron. A positive imbalance makes Vzz more positive, but uneven p orbitals, which aren't counted, often outweigh it.", "The gradient at Ir1 and Ir2 is less sure than the known error says.", "At Ca, Al, Si1, Si2 and Si3, a coarser mesh of k-points may change the gradient by up to a quarter, or by 0.04 × 10²¹ V/m² where it is small."]}, "run_times": {"this_property": ["r²SCAN single point with electric field gradients (10 atoms, 2,312 k-points): 73 s on 4 vCPUs (Intel Xeon).", "r²SCAN single point with electric field gradients on a coarser k-mesh as a check (10 atoms, 1,152 k-points): 53 s on 4 vCPUs (Intel Xeon).", "r²SCAN single point (10 atoms, 576 k-points): 32 s on 4 vCPUs (AMD EPYC).", "Together these used 11 vCPU-minutes."]}}